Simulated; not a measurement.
{"formula": "BaSrCr2O8", "space_group": "R-3", "property": "spin–orbit splittings at the band edges", "method": {"name": "r²SCAN with spin–orbit coupling", "program": "dft", "known_error": "In our tests on 11 semiconductors with no atom heavier than tellurium, r²SCAN's split-off energies were typically 5% under the measured ones (in Carrier and Wei, arXiv:cond-mat/0403409), while its gaps are usually too narrow, and its spin splittings have had only one test against measurement (Sakano et al., arXiv:1205.3005)."}, "notes": ["The bands, and so the gap, were made self-consistent with spin–orbit coupling, with no atom moved.", "The crystal has an inversion, which with time reversal keeps every level twofold, so no band's spins are split.", "Coordinates of k are in the reciprocal axes of the conventional cell.", "The remaining notes are on the crystal's structure and ground state.", "In a chromate or an alkali metal's vanadate, the gap in r²SCAN can be too wide, as four were by 15 to 23% in our tests."], "structure": {"cell": {"a": 5.318, "c": 22.486}, "sites": [["Ba", "3a", 0, 0, 0], ["Sr", "3b", 0, 0, 0.5], ["Cr", "6c", 0, 0, 0.2553], ["O", "6c", 0, 0, 0.3279], ["O", "18f", 0.021, 0.3977, 0.4342]], "relaxed_in": "r²SCAN", "starting_structure": "a calculated one from the Alexandria database"}, "values": {"r²SCAN_gap_without_the_coupling_eV": 3.41, "r²SCAN_gap_with_the_coupling_eV": 3.4, "valence_top_at": "zone-boundary point k = (0, 0.5, 1)", "conduction_bottom_at": "Γ", "valence_spin_splitting_meV": 0, "valence_spin_splitting_coefficient_α_eV_Å": 0, "conduction_spin_splitting_meV": 0, "conduction_spin_splitting_coefficient_α_eV_Å": 0}, "ground_state": {"method": "r²SCAN", "program": "dft", "energy_above_hull_meV_per_atom": 47, "magnetic_order": "none"}, "notes_on_the_results": {"notes": ["Without the coupling, neither edge is a threefold level that lies clear of the other bands, so no split-off energy is given."]}, "run_times": {"this_property": ["r²SCAN+SOC single point with band energies (12 atoms, 49 k-points, with a search for the band edges over many further k-points): 9 s on 16 vCPUs (AMD EPYC)."]}}